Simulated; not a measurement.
{"formula": "V4W4Mo3", "space_group": "C2/m", "property": "relaxed structure and formation energy", "method": {"name": "r²SCAN", "program": "dft", "known_error": "On alloys and other crystals with few anions or none in our tests, it missed measured formation enthalpies by 0.05 eV per atom and volumes by 1.5% on average. Its competing phases and elements may have used any of our builds. Put on one zero, their energies agreed within 0.13 meV per atom in nine of ten, but about one magnetic run in fifty ended in another state."}, "notes": ["A learned potential took the relaxation's first steps, and DFT finished it. No distortion of lower symmetry was looked for, except any that an order of spins or orbitals brings, so the crystal may be unstable against one.", "The values with spin–orbit coupling rest on a further run, with no atom moved. All the others leave it out.", "The hull is built from a list of measured and predicted phases of these elements, in the same method. Most of those were relaxed by a learned potential and then loosely by DFT, which in a few left the potential's cell as it was.", "In our tests the cohesive energies of 22 transition metals missed by 0.4 eV per atom on average, and a compound carries its elements' errors in proportion.", "The states at the Fermi level are averaged over about 0.1 eV.", "A label such as V1 counts that element's sites, in the structure's order.", "The formation energy is relative to bcc V, bcc W and bcc Mo.", "Our list of phases has no other structure of this formula, so none was compared."], "structure": {"cell": {"a": 27.811, "b": 4.354, "c": 2.704, "beta": 93.88}, "sites": [["V", "4i", 0.1815, 0, 0.4492], ["V", "4i", 0.4555, 0, 0.6467], ["W", "4i", 0.0906, 0, 0.7306], ["W", "4i", 0.2729, 0, 0.182], ["Mo", "2a", 0, 0, 0], ["Mo", "4i", 0.3641, 0, 0.91]], "relaxed_in": "r²SCAN", "before_relaxation": {"source": "a calculated one from the Alexandria database", "space_group": "C2/m", "cell": {"a": 27.855, "b": 4.375, "c": 2.734, "beta": 93.95}, "sites": [["V", "4i", 0.1814, 0, 0.4505], ["V", "4i", 0.4556, 0, 0.6442], ["W", "4i", 0.0907, 0, 0.7298], ["W", "4i", 0.2729, 0, 0.1822], ["Mo", "2a", 0, 0, 0], ["Mo", "4i", 0.3642, 0, 0.9093]]}}, "values": {"formation_energy_eV_per_atom": -0.103, "energy_above_hull_meV_per_atom": 12, "cohesive_energy_eV_per_atom": 6.23, "band_gap_eV": 0.0, "states_at_fermi_level_per_eV_per_atom": 0.52, "unenhanced_sommerfeld_coefficient_mJ_per_K2_per_mol_of_atoms": 1.24, "density_g_per_cm3": 12.47, "volume_Å3_per_atom": 14.85, "magnetic_order": "none", "formation_energy_with_spin_orbit_eV_per_atom": -0.094, "band_gap_with_spin_orbit_eV": 0.0, "states_at_fermi_level_with_spin_orbit_per_eV_per_atom": 0.53, "dimensions_of_bonding": 3, "is_polar": false, "nearest_neighbours_Å": {"V–Mo": 2.65, "V–V": 2.65, "W–Mo": 2.67, "W–W": 2.68}, "neighbours": {"V1": "4 Mo (2 at 2.67 and 2 at 3.11 Å), 8 W (4 at 2.68 to 2.69 and 4 at 3.08 to 3.11 Å) and 2 V at 2.70 Å", "V2": "4 V (1 at 2.65, 2 at 2.70 and 1 at 3.02 Å), 6 Mo (3 at 2.65 to 2.69 and 3 at 3.10 to 3.12 Å) and 4 W (2 at 2.69 and 2 at 3.09 Å)", "W1": "6 Mo (3 at 2.67 and 3 at 3.10 Å), 6 V (3 at 2.69, 1 at 3.08 and 2 at 3.09 Å) and 2 W at 2.70 Å", "W2": "6 W (2 at 2.68, 2 at 2.70 and 2 at 3.10 Å), 6 V (3 at 2.68 to 2.69 and 3 at 3.09 to 3.11 Å) and 2 Mo at 2.69 and 3.10 Å", "Mo1": "8 V (4 at 2.65 and 4 at 3.10 Å), 4 W (2 at 2.67 and 2 at 3.10 Å) and 2 Mo at 2.70 Å", "Mo2": "6 W (2 at 2.67, 1 at 2.69 and 3 at 3.10 Å), 6 V (3 at 2.67 to 2.69 and 3 at 3.11 to 3.12 Å) and 2 Mo at 2.70 Å"}, "lowest_mixture_of_other_formulas": [{"formula": "VW2", "space_group": "I4/mmm", "share_of_atoms": 0.545, "formation_energy_eV_per_atom": -0.096, "structure_is_from": "OQMD"}, {"formula": "V2Mo3", "space_group": "R-3m", "share_of_atoms": 0.455, "formation_energy_eV_per_atom": -0.137, "structure_is_from": "Alexandria"}], "energy_above_that_mixture_meV_per_atom": 12}, "notes_on_the_results": {"notes": ["The relaxed crystal is itself among the listed phases, one from Alexandria.", "No lower state came from starting with parallel or opposed spins."]}, "run_times": {"relaxation_and_ground_state": ["The learned potential PET-OMat, first guess at the structure, which DFT may not use (11 atoms): 9 s on 4 vCPUs (AMD EPYC).", "r²SCAN single point, 12 runs: from 9 s (11 atoms, 200 k-points, light settings) to 83 s (11 atoms, 560 k-points) on 4 vCPUs, summing to 7.1 min.", "r²SCAN relaxation (11 atoms, 240 k-points, 6 steps): 47 s on 4 vCPUs (Intel Xeon Platinum 8488C).", "r²SCAN single point with band energies (11 atoms, 264 k-points, bands at 350 k-points): 48 s on 4 vCPUs (Intel Xeon 6975P-C).", "r²SCAN single point with density of states (11 atoms, 132 k-points, 1,056-point k-mesh for the density of states): 19 s on 4 vCPUs (AMD EPYC 9R45).", "r²SCAN+SOC single point with density of states (11 atoms, 132 k-points, 1,056-point k-mesh for the density of states): 4 s on one H100 GPU.", "Together these used 36 vCPU-minutes and 4 s of an H100."]}}